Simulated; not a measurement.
{"property": "how strain changes a point defect's energies", "host": "fcc Al", "formula": "Al", "defect": "Cu on a site of Al", "symbol": "Cu_Al", "method": "Plane-wave PAW DFT, in a supercell of 108 sites with 8×8×8 k-points, Methfessel–Paxton smearing of 0.2 eV and the defect's own symmetry, at 0 K and without vibrations, dispersion or spin–orbit coupling. It started on that site and was rattled and relaxed, and no other site was searched. PBEsol relaxed the atoms to 0.005 eV/Å without strain, and to 0.01 at each strain of the series. r²SCAN and RPBE each moved the atoms again, without strain. Each method has its own lattice and elastic constants, and its cutoff's middle is 390 eV in PBEsol, 450 eV in r²SCAN and 390 eV in RPBE. Each relaxed cell was searched for lower electronic states of that symmetry. A strained one starts from the unstrained structure and magnetic order, so another form may come lower under strain. Dipoles come from the stress less the perfect supercell's, averaged over the defect's own symmetry.", "known_error": "On about 4×4×4 k-points the main method (PBEsol, or RPBE in Fe, Co and Ni) missed 63 measured volumes of solutes and vacancies in elemental metals by just over 25% of their mean size on average, with every clear sign right, which narrowly fails a mark that was set beforehand. It was worst in iron and for both vacancies that were checked, whose contractions came out about twice the measured ones. No compound was checked. The series' departures from straight lines depend on the k-mesh, and are unsure.", "definitions": "Strain and stress are positive in tension. The conventional cell's a lies along x and its b in the plane of x and y, and tensors are listed as xx, yy, zz, yz, xz and xy. The elastic dipole is minus the formation energy's slope in the strain, with the atoms' chemical potentials fixed. The relaxation volume is that energy's slope in the pressure, where 1 Å³ is 6.24 meV/GPa. It's the crystal's change of volume at a fixed number of sites. An atom's listed neighbours are only its nearest, and may leave out bonds that are over about a tenth longer. Under biaxial strain the crystal is a film on the named plane with a free face, and under uniaxial stress a bar along the named direction with free sides, both by linear elasticity.", "notes": [], "host_crystal": {"space_group": "Fm-3m", "a_b_c_Å": {"PBEsol": [4.015, 4.015, 4.015], "r²SCAN": [3.994, 3.994, 3.994], "RPBE": [4.065, 4.065, 4.065]}, "volume_per_atom_Å3": {"PBEsol": 16.18, "r²SCAN": 15.93, "RPBE": 16.8}, "bulk_modulus_GPa": {"PBEsol": 82, "r²SCAN": 92, "RPBE": 76}, "elastic_constants_in_PBEsol_GPa": {"C11": 118, "C12": 64, "C44": 36}}, "structure_in_PBEsol": {"point_group_within_0.04_Å": "m-3m", "in_words": "One Cu has 12 Al at 2.79 Å, and lies on a site of Al, which in the perfect crystal has 12 neighbours at a mean 2.84 Å.", "nearest_atoms_Å": ["Cu 0.00 0.00 0.00", "Al 1.97 1.97 0.00", "Al 1.97 0.00 1.97", "Al 1.97 0.00 -1.97", "Al -1.97 1.97 0.00", "Al -1.97 -1.97 0.00", "Al 0.00 -1.97 -1.97", "Al -1.97 0.00 1.97", "Al 0.00 1.97 1.97", "Al 0.00 -1.97 1.97", "Al 1.97 -1.97 0.00", "Al -1.97 0.00 -1.97", "Al 0.00 1.97 -1.97"]}, "Bader_charges_and_volumes_in_PBEsol": "Cu -0.80 e and 17.3 Å³", "elastic_dipole_eV": {"PBEsol": [-3.4, -3.4, -3.4, 0.0, 0.0, 0.0], "r²SCAN": [-3.1, -3.1, -3.1, 0.0, 0.0, 0.0], "RPBE": [-2.8, -2.8, -2.8, 0.0, 0.0, 0.0]}, "relaxation_volume_Å3": {"PBEsol": -6.6, "r²SCAN": -5.5, "RPBE": -5.9}, "slopes_of_the_formation_energy": {"meV_per_%_of_biaxial_strain": {"(1 1 1)": {"PBEsol": 38, "r²SCAN": 37, "RPBE": 30}}, "meV_per_%_of_strain_under_uniaxial_stress": {"[1 0 0]": {"PBEsol": 10, "r²SCAN": 11, "RPBE": 8}}}, "agreement_of_the_methods": "Each of the defect's volumes and slopes has 3 methods. Of the 3 that aren't close to zero, they agree on every sign, and their range is a median 20% of the largest size.", "series_in_PBEsol": {"hydrostatic_pressure": {"volume_change_%": [-1.5, 0.0, 1.5], "pressure_GPa": [1.28, 0.0, -1.19], "defect": {"change_in_formation_energy_meV": [-52, 0, 50], "mean_distance_from_Cu_to_its_12_nearest_Al_Å": [2.778, 2.792, 2.806]}}, "biaxial_strain_on_(1 1 1)": {"strain_%": [-2.0, -1.0, 0.0, 1.0, 2.0], "stress_GPa": [-3.16, -1.48, 0.0, 1.28, 2.36], "volume_change_per_unit_strain": 1.12, "defect": {"change_in_formation_energy_meV": [-75, -38, 0, 40, 72], "mean_distance_from_Cu_to_its_12_nearest_Al_Å": [2.773, 2.782, 2.792, 2.802, 2.811]}}, "uniaxial_stress_along_[1 0 0]": {"strain_%": [-1.0, 0.0, 1.0], "stress_GPa": [-0.74, 0.0, 0.73], "volume_change_per_unit_strain": 0.3, "defect": {"change_in_formation_energy_meV": [-7, 0, 13], "mean_distance_from_Cu_to_its_12_nearest_Al_Å": [2.789, 2.792, 2.794]}}}, "run_times": ["PBEsol relaxation, in the DFT code (108 atoms): 17 s on 16 vCPUs (AMD EPYC).", "PBEsol relaxation and search for lower states of the perfect supercell, in the DFT code (108 atoms): 41 s on 16 vCPUs (AMD EPYC).", "PBEsol relaxation and search for lower states, in the DFT code (108 atoms): 92 s on 16 vCPUs (AMD EPYC).", "PBEsol relaxations and searches for lower states under strain of the perfect supercell, in the DFT code, 3 runs (108 atoms): 75 to 304 s each on 16 vCPUs (AMD EPYC).", "PBEsol relaxations and searches for lower states under strain, in the DFT code, 3 runs (108 atoms): 168 to 699 s each on 16 vCPUs (AMD EPYC).", "r²SCAN relaxation and search for lower states of the perfect supercell, in the DFT code (108 atoms): 57 s on 16 vCPUs (AMD EPYC).", "r²SCAN relaxation and search for lower states, in the DFT code (108 atoms): 170 s on 16 vCPUs (AMD EPYC).", "RPBE relaxation and search for lower states of the perfect supercell, in the DFT code (108 atoms): 39 s on 16 vCPUs (AMD EPYC).", "RPBE relaxation and search for lower states, in the DFT code (108 atoms): 90 s on 16 vCPUs (AMD EPYC)."]}